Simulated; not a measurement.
{"formula": "Mg2ZnIn", "space_group": "I4/mmm", "property": "orbital make-up of the electronic states", "method": {"name": "r²SCAN, with Löwdin's projections of the states", "program": "our DFT code", "known_error": "In our tests on 61 crystals, our DFT code and VASP agreed within 0.05 eV on a centre and 1 point on a share nine times in ten, but another choice of orbitals often changes a share by 10 to 60% of itself, and typically moves a centre by 0.1 eV, or by 0.3 for an early metal's d and 0.7 for a metal's p."}, "notes": ["Our DFT code projects the states on free atoms' orbitals, made orthogonal by Löwdin's method, and our own script averages over energy, so counts and shares are approximate.", "A shell's centre is the mean energy of the middle 80% of its filled states, over all its element's atoms, and its marks are the means around their 10% and 90% points. Its count includes its share of the bonds, so a formally empty shell has one too.", "In our tests against measurement (in arXiv:1505.05245 and arXiv:2007.11150), r²SCAN put the d states of Zn and Cd 1.6 to 3.2 eV too high.", "Energies are from the Fermi level, and states are counted down to −17 eV. A shell may have gaps between its marks, so its centre is a mean and needn't be a level. Weight in a distant band can pull a mark far out, and the centre too.", "Densities of states are of both spins, and are converged to about 5%, except beside narrow peaks and in dips. Those at the Fermi level are averaged over about 0.1 eV, so beside a steep edge they take in its tail.", "These states are calculated without spin–orbit coupling, which would split In 5p."], "caution": "Some of these results are doubtful; see the notes after them.", "structure": {"cell": {"a": 4.351, "c": 8.465}, "sites": [["Mg", "4d", 0, 0.5, 0.25], ["Zn", "2a", 0, 0, 0], ["In", "2b", 0, 0, 0.5]], "relaxed_in": "r²SCAN", "starting_structure": "a calculated one from the Alexandria database"}, "values": {"filled_shells": {"Zn 3d": {"electrons_per_atom": 10.0, "centre_eV": -7.52, "lower_mark_eV": -7.6, "upper_mark_eV": -7.4}, "In 5s": {"electrons_per_atom": 1.7, "centre_eV": -5.85, "lower_mark_eV": -8.3, "upper_mark_eV": -1.9}, "In 5p": {"electrons_per_atom": 3.5, "centre_eV": -2.91, "lower_mark_eV": -6.1, "upper_mark_eV": -0.7}}, "states_at_the_fermi_level_per_eV_per_atom": 0.35, "mean_states_per_eV_per_atom_in_ranges_from_the_fermi_level": {"−1.5 to 0 eV": 0.34, "−0.3 to 0 eV": 0.35, "0 to 0.3 eV": 0.35, "0 to 1.5 eV": 0.34}, "shares_at_the_fermi_level_percent": {"In 5p": 35, "In 5s": 5, "Zn 3d": 1, "the rest": 60}, "states_at_the_fermi_level_per_eV_per_atom_of_its_element": {"Zn 3d": 0.008, "In 5s": 0.073, "In 5p": 0.48}}, "ground_state": {"method": "r²SCAN", "program": "our DFT code", "energy_above_hull_meV_per_atom": 69, "magnetic_order": "none"}, "notes_on_the_results": {"notes": ["Within 1.5 eV of the Fermi level the density of states, per eV and atom and averaged over about 0.1 eV, is highest (0.37) at −1.30 eV. Within 1.5 eV of the Fermi level it is lowest (0.31) at −0.80 eV.", "The rest of the states lies in shells that aren't named, such as most elements' outer s, or in no orbital, as between the atoms. At the Fermi level it is so large that the named shells are a poor description. Most metals' empty p shells aren't projected on, so their neighbours' counts and shares take in part of that weight.", "The remaining notes are on the crystal's structure and ground state.", "Another structure of this formula, one from Alexandria in space group P4/mmm, lies 14 meV per atom below the crystal."]}, "run_times": {"this_property": ["Our DFT code, r²SCAN single point with density of states (4 atoms, 9×9×9 k-mesh, 17×17×17 k-mesh for the density of states): 31 s on 4 vCPUs (Intel Xeon)."]}}